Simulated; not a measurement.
{"formula": "Sc10Ga3Sb3", "space_group": "P-62m", "property": "magnetic ground state among collinear orders", "method": {"name": "r²SCAN", "program": "dft", "known_error": "On metals with no moment on V to Ni or in an f shell in our tests, it told rightly whether a magnet has a net moment or is an antiferromagnet in 4 of 7, gave moments to 7 of 18 that have no magnetic order, and made weak magnets' moments several times too large. Its competing phases and elements may have used any of our builds. Put on one zero, their energies agreed within 0.13 meV per atom in nine of ten, but about one magnetic run in fifty ended in another state."}, "notes": ["The moments are spins alone, and a site's is that within a sphere whose radius is about 0.4 of its atom's shortest bond.", "A label such as Sc2 counts that element's sites, in the structure's order.", "The values with spin–orbit coupling rest on a further run, with no atom moved and the spins started along c. All the others leave it out."], "caution": "Some of these results are doubtful; see the notes after them.", "structure": {"cell": {"a": 8.205, "c": 6.008}, "sites": [["Sc", "3f", 0.2393, 0, 0], ["Sc", "3g", 0.7636, 0, 0.5], ["Sc", "4h", "1/3", "2/3", 0.238], ["Ga", "3f", 0.6086, 0, 0], ["Sb", "3g", 0.3977, 0, 0.5]], "relaxed_in": "r²SCAN", "starting_structure": "a calculated one, made by putting other elements into a structure from the Materials Project or the Crystallography Open Database and relaxing it with the learned potential PET-OMat"}, "values": {"magnetic_order": "ferromagnetic", "kind_of_order_is_decided_in_this_method": false, "net_moment_μB_per_formula_unit": 0.76, "magnetisation_T": 0.025, "site_moments_μB": {"Sc2": 0.09, "Sc3": 0.04}, "spin_polarisation_at_fermi_level_percent": -9, "with_spin_orbit": {"net_spin_moment_μB_per_formula_unit": 1.1}, "without_it_on_the_same_k_points": {"net_spin_moment_μB_per_formula_unit": 1.1}, "list_of_orders": [{"order": "parallel spins", "energy_meV_per_magnetic_atom": -2.4}, {"order": "no moments", "energy_meV_per_magnetic_atom": 0}]}, "ground_state": {"method": "r²SCAN", "program": "dft", "energy_above_hull_meV_per_atom": 0}, "notes_on_the_results": {"notes": ["By their coarse meshes of k-points, the list's energies can be several meV off.", "The polarisation is averaged over about 0.1 eV, and is negative since it favours the minority spin.", "The magnetic order is undecided, since the lowest states are too close to rank with confidence. One of them has no moments, and the values are for another. DFT often gives a metal weak moments that the real one lacks, so this one's may not be real.", "No state is clearly lower than this one, of those found from eight collinear starts. The list's distances and energies, per magnetic atom, are from rougher runs with fewer k-points, on the structure relaxed from parallel spins. With the full k-points, and relaxed only where that promised a gain, the best other state lies 1.1 meV per magnetic atom higher. One rougher run, whose opposed spins are slight within the atomic spheres, ended 2.1 meV per magnetic atom above parallel spins, and isn't counted among the other states. The atoms that count as magnetic here are 3/10 of the Sc.", "Its states at the Fermi level have no value with spin–orbit coupling, since the ground state and the further runs with it and without it don't all have the same net moment, which may or may not be the coupling's doing."]}}